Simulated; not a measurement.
{"formula": "In2Ga2Ge", "space_group": "P4/mbm", "property": "plasma frequency and Fermi velocity", "method": {"name": "r²SCAN", "program": "The DFT code and BoltzTraP2 26.3.1", "known_error": "In our tests on 28 metals, its plasma frequencies missed the measured ones by 13% in the median and were mostly too high, most of all in the magnets Fe and FeSn, at 1.7 and 2.6 times the measured."}, "notes": ["BoltzTraP2 interpolated the bands from 3990 irreducible k-points. The sums over the Fermi surface are at 300 K, without spin–orbit coupling. The plasma frequency is Drude's, unscreened. All electrons are taken to have one mean free path λ, which isn't calculated. Correlations that make electrons heavier are left out."], "values": {"plasma_frequency_eV": 6.76, "rms_fermi_velocity_1e5_m_per_s": 10.1, "resistivity_times_mean_free_path_1e-16_ohm_m2": 11.9, "lowest_plasma_frequency_eV": 6.18, "highest_plasma_frequency_eV": 7.03, "resistivity_times_mean_free_path_along_best_axis_1e-16_ohm_m2": 11.1, "resistivity_times_mean_free_path_along_worst_axis_1e-16_ohm_m2": 13.7}, "structure": {"cell": {"a": 6.832, "c": 4.803}, "sites": [["In", "4g", 0.18, 0.68, 0], ["Ga", "4h", 0.366, 0.866, 0.5], ["Ge", "2b", 0, 0, 0.5]], "relaxed_in": "r²SCAN", "starting_structure": "a calculated one from the Alexandria database"}, "ground_state": {"method": "r²SCAN", "program": "dft", "energy_above_hull_meV_per_atom": 168, "magnetic_order": "none"}, "notes_on_the_results": {"notes": ["The plasma frequency is 7.03 eV in the ab plane and 6.18 along c, with a root mean square of 6.76. On their own k-mesh, these sums have 0.39 states per eV and atom at the Fermi level.", "The resistivity times λ is 11.1 × 10⁻¹⁶ Ω m² in the ab plane and 13.7 along c, with a harmonic mean of 11.9."]}, "run_times": {"this_property": ["r²SCAN single point with band energies (10 atoms, 200 k-points, bands at 45 k-points): 28 s on 4 vCPUs (Intel Xeon).", "r²SCAN single point with band energies, 11 runs (10 atoms, 200 k-points): from 9 s (bands at 250 k-points) to 69 s (bands at 1,995 k-points) on 16 vCPUs, summing to 5.0 min.", "BoltzTraP2, band interpolation and Boltzmann transport, 5 runs (10 atoms): from 14 s (5 bands, 100 irreducible k-points) to 31 s (7 bands, 1,485 irreducible k-points) on 4 vCPUs (AMD EPYC), summing to 95 s.", "BoltzTraP2, band interpolation and Boltzmann transport (10 atoms, 7 bands, 3,990 irreducible k-points): 89 s on 32 vCPUs (AMD EPYC).", "Together these used 2.3 vCPU-hours."]}}